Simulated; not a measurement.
{"material": "amorphous SiO₂/largely crystalline HfO₂ with an oxide layer of 75% Rb and 25% Nb", "family": "dipole layers between amorphous silica and largely crystalline hafnia", "design": {"dopant": "Nb", "codopant": "Rb", "share": 75}, "added_cations_1e14_per_cm2": {"Nb": 1.81, "Rb": 5.44}, "method": "Learned potentials made this structure. NEP89 quenched the two films, and PET-MAD relaxed them, and then, with every mass set to 25 u, melted the middle of the stack at 5000 K, held it at 3200 K for 4.5 ps, cooled it to 1400 K in 9 ps and then to 100 K, and relaxed it. r²SCAN at 500 eV (PAW, Γ point, dipole correction) then relaxed it for up to 12 steps, towards 0.12 eV/Å. Atoms tagged 0 stayed where the potentials put them, and those tagged 2 moved as one body. The undoped stacks' and crystalline oxides' values were calculated beforehand in the DFT code, with the same PAW files. A threshold shift is the vacuum step of a blank, which is the same stack with a layer of HfO₂, less this stack's.", "check_against_measurements": "This method missed its check: for six elements, differences between mean shifts were 0.32 V off, where 0.25 was allowed and predicting no change gives 0.44. That supports a large change's direction, and not its size. The other quantities are unchecked. No measured shift was compared for Nb. No measured shift was compared for Rb.", "limits": "There is no silicon channel, gate metal or fixed charge, and the layer was put at the interface by hand. The potentials have no explicit long-range electrostatics. PET-MAD's energies favour large dipoles more than r²SCAN's do, so it probably exaggerates differences between layers. The slab's free faces can set its gap. The melt's height is fixed by an assumed volume for each oxide, which the added thickness mostly repeats.", "note": "This is one small glass. Its step scatters from glass to glass by 0.6 to 1.2 V, depending on the layer, so only the mean of many is a prediction. A state's shares are as the DFT code divides it among the atoms, and another division would give other shares.", "zero_of_the_shifts": "The blank only adds HfO₂ to HfO₂, which should shift nothing, yet its vacuum step lies 0.26 ± 0.05 V from that of the stack with no layer, for an unknown cause. So the zero of these shifts is unsure by about that much, and those from the blank were mostly more negative than the measured ones.", "threshold_shift_of_all_cells_V": {"mean": -1.664, "standard_error": 0.115, "cells": 126, "mean_from_the_stack_with_no_layer": -1.396}, "r2SCAN": {"vacuum_step_hafnia_less_silica_eV": 1.585, "slab_gap_eV": 3.102, "highest_filled_state_shares": {"O": 0.94, "Si": 0.0, "Hf": 0.06, "Nb": 0.0, "Rb": 0.0}, "lowest_empty_state_shares": {"O": 0.69, "Si": 0.29, "Hf": 0.0, "Nb": 0.0, "Rb": 0.02}, "threshold_shift_V": -2.039, "largest_force_left_eV_per_angstrom": 0.111, "dopants": {"Nb": {"effective_coordination_number": 5.7, "oxygen_bond_angstrom": 1.982, "share_of_its_oxygens_on_Si": 0.42, "share_of_its_oxygens_on_Hf": 0.67}, "Rb": {"effective_coordination_number": 6.0, "oxygen_bond_angstrom": 2.878, "share_of_its_oxygens_on_Si": 0.63, "share_of_its_oxygens_on_Hf": 0.4}}, "Si_O_Si_bridges": 44, "oxygens_on_one_Si": 8, "O_O_bonds": 0}, "structure_from_the_learned_potentials": {"cell_angstrom": [10.5, 10.5, 30.0], "elements": "O O Si Si Si O O O Si O O Si O O Si O Si O Si Si O O O O O Si O Si O O O O Si O Si Si O O Si O O O O Si O O O O O O Si O O Si O O O O O O Si O Si O Si Si O O O Si Si O O O O O O O Hf O O Hf O Hf O Hf Hf O Hf O Hf Hf O O Hf O O O Hf O O O O O O Hf O O Hf O O Hf O O Hf O Hf O Hf O Hf Hf Hf O Hf O Hf O O O Hf O O O O O O O O O Hf O O Hf O Nb O Rb Rb O O Rb Rb Nb O Rb O Rb O O", "tags": "1110001110011001101110100001111000000010001001111010111100111110101110002211112111212211122112112221222112211121111121111221221112121211221111121111111111111111", "positions_angstrom": [[6.407, 10.268, 11.016], [9.058, 10.122, 11.26], [0.694, 6.582, 11.496], [5.177, 0.056, 7.171], [10.236, 8.836, 7.557], [8.065, 0.122, 8.87], [3.979, 2.697, 13.099], [2.08, 0.807, 13.193], [1.208, 4.596, 13.836], [1.141, 4.42, 7.951], [4.697, 5.555, 5.991], [2.562, 2.22, 12.526], [1.376, 3.322, 12.765], [2.021, 5.082, 5.586], [1.091, 3.98, 6.384], [1.568, 5.91, 12.693], [4.873, 9.03, 13.779], [6.965, 6.523, 7.134], [7.816, 0.35, 10.459], [4.79, 4.569, 9.797], [1.246, 6.188, 9.969], [5.476, 10.496, 8.734], [5.367, 8.172, 9.949], [4.266, 1.364, 6.772], [8.49, 2.088, 7.142], [3.159, 6.142, 6.116], [2.283, 10.496, 5.801], [5.15, 9.768, 10.098], [5.638, 3.291, 15.561], [2.638, 2.066, 10.868], [4.97, 5.805, 10.856], [9.384, 10.019, 6.761], [2.674, 8.983, 6.314], [4.204, 9.258, 6.892], [2.622, 1.268, 6.784], [8.585, 3.684, 6.798], [8.774, 4.814, 7.978], [2.877, 6.382, 7.704], [2.423, 0.727, 9.982], [6.706, 0.15, 6.565], [2.934, 7.616, 5.432], [1.292, 8.655, 7.146], [1.034, 0.2, 10.618], [8.154, 0.487, 7.292], [1.854, 2.555, 6.206], [8.119, 6.653, 9.569], [3.2, 4.512, 9.49], [4.391, 1.962, 17.672], [5.449, 3.285, 10.56], [9.471, 7.399, 7.364], [6.814, 3.074, 11.447], [7.084, 4.106, 6.207], [7.675, 4.465, 11.232], [10.467, 9.5, 10.679], [7.803, 1.955, 10.741], [4.678, 8.058, 12.399], [10.009, 3.853, 5.951], [5.543, 4.683, 8.354], [3.331, 9.231, 14.338], [9.663, 6.019, 11.573], [8.132, 6.017, 11.07], [7.056, 6.975, 11.834], [2.545, 0.132, 14.625], [2.164, 1.002, 8.344], [5.53, 7.269, 11.287], [2.068, 5.464, 8.767], [0.53, 8.219, 11.509], [3.603, 10.177, 10.374], [5.273, 0.089, 13.422], [8.352, 6.4, 7.997], [6.032, 5.204, 6.881], [10.206, 9.215, 9.138], [9.312, 3.463, 22.923], [1.806, 10.324, 22.304], [1.817, 1.787, 20.747], [2.234, 3.948, 18.57], [9.398, 1.332, 16.97], [2.251, 7.032, 18.722], [3.248, 8.724, 22.753], [10.251, 5.282, 20.899], [4.635, 1.804, 21.111], [8.864, 8.619, 18.924], [9.89, 8.807, 24.568], [5.736, 3.763, 21.545], [1.836, 1.729, 24.229], [3.017, 1.687, 22.566], [5.808, 3.375, 17.753], [4.905, 5.798, 21.652], [8.782, 1.979, 18.776], [4.066, 3.506, 22.719], [8.623, 1.544, 22.718], [0.482, 0.171, 20.665], [10.438, 8.682, 20.427], [6.747, 4.88, 23.463], [5.792, 0.26, 21.626], [5.229, 4.121, 19.588], [9.702, 7.157, 22.682], [7.149, 7.87, 24.494], [5.874, 6.744, 23.542], [4.233, 9.429, 17.289], [9.817, 10.299, 22.428], [1.441, 3.679, 22.429], [1.917, 8.775, 24.383], [5.096, 9.708, 19.88], [4.768, 7.178, 19.094], [0.563, 7.05, 24.143], [1.66, 6.939, 22.444], [4.288, 4.745, 17.27], [6.145, 7.789, 20.501], [2.391, 5.226, 20.696], [1.829, 5.154, 24.452], [2.874, 3.037, 16.771], [10.022, 3.576, 18.957], [9.597, 1.778, 20.839], [5.766, 0.114, 17.62], [2.281, 4.29, 15.064], [8.656, 5.367, 22.684], [7.738, 4.077, 17.933], [1.069, 3.616, 20.288], [7.551, 6.946, 19.252], [0.973, 6.993, 20.375], [2.96, 5.3, 22.744], [0.448, 3.512, 24.123], [7.272, 9.352, 17.84], [8.319, 8.667, 23.089], [9.832, 1.547, 24.411], [3.361, 8.818, 18.941], [7.677, 4.577, 20.929], [7.588, 9.244, 20.706], [7.316, 10.46, 23.087], [3.695, 5.436, 19.103], [9.853, 5.338, 24.464], [6.914, 2.111, 21.882], [5.333, 8.515, 22.306], [7.354, 7.02, 22.071], [2.761, 8.402, 20.858], [3.878, 6.89, 23.804], [4.244, 0.148, 22.991], [9.664, 0.146, 19.049], [10.005, 6.762, 18.809], [8.732, 5.234, 19.352], [1.651, 10.089, 18.773], [6.224, 0.804, 15.773], [0.624, 10.397, 24.017], [6.616, 2.654, 12.988], [0.437, 0.147, 17.268], [9.957, 8.988, 17.15], [4.597, 5.449, 13.999], [8.572, 3.225, 15.166], [1.262, 10.212, 15.527], [10.289, 4.931, 14.381], [8.279, 9.622, 14.834], [0.907, 6.824, 16.263], [5.318, 1.826, 14.371], [5.892, 8.245, 14.667], [6.254, 6.91, 16.79], [3.479, 1.337, 15.276], [10.362, 3.179, 10.354], [6.808, 1.683, 18.653], [1.426, 1.822, 17.14]]}, "structure_after_r2SCAN": {"cell_angstrom": [10.5, 10.5, 30.0], "elements": "O O Si Si Si O O O Si O O Si O O Si O Si O Si Si O O O O O Si O Si O O O O Si O Si Si O O Si O O O O Si O O O O O O Si O O Si O O O O O O Si O Si O Si Si O O O Si Si O O O O O O O Hf O O Hf O Hf O Hf Hf O Hf O Hf Hf O O Hf O O O Hf O O O O O O Hf O O Hf O O Hf O O Hf O Hf O Hf O Hf Hf Hf O Hf O Hf O O O Hf O O O O O O O O O Hf O O Hf O Nb O Rb Rb O O Rb Rb Nb O Rb O Rb O O", "tags": "1110001110011001101110100001111000000010001001111010111100111110101110002211112111212211122112112221222112211121111121111221221112121211221111121111111111111111", "positions_angstrom": [[6.406, 10.251, 10.997], [9.044, 10.174, 11.247], [0.662, 6.675, 11.414], [5.177, 0.056, 7.171], [10.236, 8.836, 7.557], [8.065, 0.122, 8.87], [3.849, 2.962, 12.96], [1.962, 0.99, 13.039], [1.077, 4.764, 13.678], [1.141, 4.42, 7.951], [4.697, 5.555, 5.991], [2.458, 2.411, 12.419], [1.227, 3.478, 12.615], [2.021, 5.082, 5.586], [1.091, 3.98, 6.384], [1.57, 6.035, 12.58], [4.731, 9.249, 13.609], [6.965, 6.523, 7.134], [7.791, 0.374, 10.45], [4.775, 4.594, 9.793], [1.215, 6.249, 9.896], [5.476, 10.496, 8.734], [5.35, 8.19, 9.859], [4.266, 1.364, 6.772], [8.49, 2.088, 7.142], [3.159, 6.142, 6.116], [2.283, 10.496, 5.801], [5.122, 9.778, 10.102], [5.475, 3.553, 15.36], [2.572, 2.183, 10.766], [4.942, 5.846, 10.823], [9.384, 10.019, 6.761], [2.674, 8.983, 6.314], [4.204, 9.258, 6.892], [2.622, 1.268, 6.784], [8.585, 3.684, 6.798], [8.774, 4.814, 7.978], [2.877, 6.382, 7.704], [2.407, 0.788, 9.984], [6.706, 0.15, 6.565], [2.934, 7.616, 5.432], [1.292, 8.655, 7.146], [1.001, 0.27, 10.574], [8.154, 0.487, 7.292], [1.854, 2.555, 6.206], [8.064, 6.69, 9.539], [3.188, 4.53, 9.487], [4.185, 2.284, 17.471], [5.433, 3.298, 10.506], [9.471, 7.399, 7.364], [6.79, 3.119, 11.396], [7.084, 4.106, 6.207], [7.662, 4.507, 11.17], [10.452, 9.57, 10.665], [7.764, 1.982, 10.693], [4.596, 8.209, 12.24], [10.009, 3.853, 5.951], [5.543, 4.683, 8.354], [3.174, 9.39, 14.14], [9.632, 6.119, 11.485], [8.088, 6.07, 11.046], [7.003, 7.024, 11.799], [2.412, 0.303, 14.473], [2.164, 1.002, 8.344], [5.484, 7.326, 11.23], [2.068, 5.464, 8.767], [0.532, 8.301, 11.481], [3.587, 10.238, 10.365], [5.08, 0.298, 13.22], [8.352, 6.4, 7.997], [6.032, 5.204, 6.881], [10.206, 9.215, 9.138], [9.073, 3.856, 22.631], [1.567, 10.717, 22.012], [1.57, 2.169, 20.447], [2.023, 4.275, 18.315], [9.166, 1.658, 16.69], [2.027, 7.388, 18.405], [3.009, 9.117, 22.46], [10.009, 5.664, 20.618], [4.394, 2.177, 20.814], [8.647, 8.961, 18.671], [9.651, 9.201, 24.275], [5.515, 4.158, 21.293], [1.598, 2.122, 23.937], [2.778, 2.08, 22.274], [5.599, 3.71, 17.554], [4.676, 6.206, 21.354], [8.58, 2.346, 18.496], [3.827, 3.899, 22.426], [8.384, 1.938, 22.426], [0.249, 0.543, 20.392], [10.212, 9.046, 20.156], [6.508, 5.273, 23.171], [5.558, 0.65, 21.351], [5.0, 4.5, 19.334], [9.464, 7.551, 22.39], [6.91, 8.264, 24.202], [5.635, 7.137, 23.25], [3.987, 9.791, 16.999], [9.578, 10.692, 22.135], [1.202, 4.073, 22.137], [1.678, 9.168, 24.09], [4.872, 10.11, 19.544], [4.551, 7.547, 18.802], [0.324, 7.443, 23.85], [1.421, 7.332, 22.152], [4.091, 5.082, 17.005], [5.911, 8.155, 20.229], [2.152, 5.616, 20.394], [1.59, 5.548, 24.16], [2.656, 3.325, 16.61], [9.81, 3.949, 18.654], [9.358, 2.162, 20.537], [5.527, 0.404, 17.515], [2.12, 4.489, 14.9], [8.417, 5.76, 22.392], [7.512, 4.445, 17.653], [0.827, 3.992, 20.02], [7.342, 7.304, 19.019], [0.747, 7.363, 20.081], [2.721, 5.693, 22.451], [0.209, 3.905, 23.831], [7.039, 9.658, 17.597], [8.08, 9.06, 22.797], [9.593, 1.94, 24.119], [3.12, 9.156, 18.642], [7.444, 4.955, 20.638], [7.349, 9.625, 20.425], [7.077, 10.854, 22.795], [3.477, 5.806, 18.819], [9.614, 5.731, 24.172], [6.666, 2.506, 21.618], [5.094, 8.908, 22.013], [7.113, 7.408, 21.786], [2.534, 8.785, 20.556], [3.639, 7.284, 23.512], [4.005, 0.541, 22.698], [9.439, 0.501, 18.77], [9.79, 7.118, 18.513], [8.515, 5.594, 19.076], [1.412, 10.43, 18.506], [6.044, 1.036, 15.608], [0.385, 10.79, 23.725], [6.569, 2.734, 12.919], [0.194, 0.459, 17.018], [9.706, 9.307, 16.877], [4.372, 5.728, 13.983], [8.374, 3.58, 14.984], [1.097, 10.411, 15.328], [10.151, 5.178, 14.143], [8.078, 9.934, 14.657], [0.727, 7.217, 15.943], [5.156, 2.023, 14.275], [5.776, 8.482, 14.476], [6.146, 7.168, 16.579], [3.342, 1.51, 15.103], [10.269, 3.203, 10.293], [6.611, 2.038, 18.417], [1.188, 2.114, 16.852]]}, "run_times": ["melt and quench of 2 cells with the learned potential PET-MAD, 64 runs (160 atoms): 2,134 to 6,205 s each on 4 vCPUs (AMD EPYC, Intel Xeon).", "r²SCAN relaxation, 126 runs (160 atoms): 122 to 906 s each on 16 vCPUs (AMD EPYC, Intel Xeon).", "HSE06 single point, 4 runs (160 atoms): 405 to 897 s each on 16 vCPUs (AMD EPYC, Intel Xeon)."]}